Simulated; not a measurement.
{"material": "YRh₂ on F-terminated diamond(001)", "family": "contacts to diamond", "design": {"semiconductor": "diamond", "face": "(001)", "contact": "YRh2", "termination": "F"}, "name": "YRh₂ on F-terminated diamond(001)", "semiconductor": "diamond", "semiconductor_face": "(001)", "contact": "YRh2", "contact_structure": "relaxed from COD 1537870", "contact_space_group": "Fd-3m", "spin": "none, so any magnetic order is left out", "terminating_element": "F", "segregated_element": null, "method": "Periodic cells of alternating semiconductor and contact, each with two interfaces and its own orientation of the contact, which takes the strain. The learned potential PET-MAD chose each cell's endings and arrangement. Our DFT code then relaxed all but the semiconductor's middle in r²SCAN (PAW, 480 eV). A barrier joins r²SCAN's Fermi level to the bulk's HSE06 band edges through the electrostatic potential in that middle, with spin–orbit coupling in the valence edge. It and the interface energy are means of the cell's two interfaces. The interface energy is against the bulk semiconductor and the strained contact, whose strain energy is the learned potential's, at the chemical potentials given, which are in the middle of any range that is left free, and against the pure element for any added atoms. That with no reservoir has each cell at the potentials that favour it least, of those that the two crystals allow. A relaxation has settled once its forces are under 0.12 eV/Å and the next step promises under 0.03 eV, or once they are under 0.35 eV/Å and two steps have gained under 0.03 eV.", "check_against_measurements": {"summary": "This method failed its comparison with measurements on such contacts. Against published hole barriers of 38 contacts on bare or terminated diamond, it was 0.62 eV off (root mean square), and 0.31 eV too high on average. The difference between two contacts or terminations was 0.66 eV off, which ties with the 0.67 eV of predicting none. Compounds and interface energies are unchecked. That comparison came before terminated faces were made to keep their order, and a rerun of most of those cases was no better. The calculated gap is 5.30 eV, against a measured 5.47 (as quoted by Baumann and Nemanich, Journal of Applied Physics 83, 2072, 1998). So these values are this method's, and aren't known to be a real contact's.", "properties": {}}, "notes": ["the interface energy includes the added atoms' binding, against their own gas or crystal, so it can be negative", "every interface is clean and at 0 K; the search lets the outer 3 to 4 Å of each crystal mix, which for a reactive metal can take up most or all of the contact, as that may be only 11 Å thick", "the search is short and can miss the lowest arrangement, and the barriers have no image lowering or band bending", "the k-mesh is shifted to leave out the zone's centre, so states at a band's very edge aren't sampled; a negative barrier means that the Fermi level lies in the band, and its size is rough", "VASP supplied the band edges' small steps from the k-mesh to the true extrema, and the spin–orbit shift", "each face has one terminating atom for each of its outer atoms, and the search favoured arrangements that keep that layer on it under the contact"], "caution": "Some of these results are doubtful; see the notes after them.", "electron_barrier_eV": 0.85, "hole_barrier_eV": 4.45, "hse06_band_gap_eV": 5.3, "interface_energy_J_per_m2": -2.91, "interface_energy_with_no_reservoir_J_per_m2": -2.47, "values_are": "means over the cells", "cells_without_a_result": 0, "barrier_standard_error_eV": 0.55, "barrier_standard_error_is": "from these cells' scatter", "chemical_potentials_against_the_elements_eV": {"C": 0.0, "Y": -1.18, "Rh": -0.59}, "cells": [{"contact_face": "(110)", "contact_strains_percent": [0.7, -5.0], "area_angstrom2": 38.0, "formula": "C132F12Rh20Y12", "electron_barrier_eV": 1.4, "hole_barrier_eV": 3.9, "interface_energy_J_per_m2": -3.32, "rough_electron_barriers_at_the_semiconductors_upper_and_lower_faces_from_the_field_in_its_middle_eV": [1.99, 0.81], "k_mesh": [6, 4, 1], "largest_force_eV_per_angstrom": 0.315, "relaxation_settled": true, "thickest_mixed_layer_angstrom": 0.0, "contact_atoms": 32, "contact_atoms_over_3.6_angstrom_from_the_semiconductors": 32, "structure_from_the_learned_potential": {"lattice_angstrom": [[5.035, 0.0, 0.0], [0.0, 7.553, 0.0], [0.021, -2.813, 38.839]], "species": ["Y", "Y", "Rh", "Rh", "Rh", "Rh", "Rh", "Rh", "Y", "Y", "F", "F", "F", "F", "F", "F", "C", "C", "C", "C", "C", "C", "C", "C", "C", "C", "C", "C", "C", "C", "C", "C", "C", "C", "C", "C", "C", "C", "C", "C", "C", "C", "C", "C", "C", "C", "C", "C", "C", "C", "C", "C", "C", "C", "C", "C", "C", "C", "C", "C", "C", "C", "C", "C", "C", "C", "C", "C", "C", "C", "C", "C", "C", "C", "C", "C", "C", "C", "C", "C", "C", "C", "C", "C", "C", "C", "C", "C", "C", "C", "C", "C", "C", "C", "C", "C", "C", "C", "C", "C", "C", "C", "C", "C", "C", "C", "C", "C", "C", "C", "C", "C", "C", "C", "C", "C", "C", "C", "C", "C", "C", "C", "C", "C", "C", "C", "C", "C", "C", "C", "C", "C", "C", "C", "C", "C", "C", "C", "C", "C", "C", "C", "C", "C", "C", "C", "C", "C", "F", "F", "F", "F", "F", "F", "Y", "Y", "Rh", "Rh", "Rh", "Rh", "Y", "Y", "Rh", "Rh", "Rh", "Y", "Y", "Rh", "Rh", "Rh", "Rh", "Y", "Y", "Rh", "Rh", "Rh"], "cartesian_positions_angstrom": [[2.504, 1.528, -15.208], [-0.014, 3.583, -15.225], [1.248, 6.338, -15.118], [3.766, 6.336, -15.12], [5.025, 0.456, -13.615], [2.506, 4.649, -13.641], [1.237, 2.568, -12.867], [3.759, 2.558, -12.87], [2.505, 7.57, -12.24], [-0.016, 5.153, -12.311], [1.266, 6.308, -10.131], [3.764, 6.305, -10.134], [3.772, 1.248, -10.111], [1.247, 3.786, -10.104], [1.264, 1.243, -10.11], [3.788, 3.798, -10.104], [1.714, 3.779, -8.805], [3.321, 1.259, -8.798], [1.716, 1.257, -8.798], [3.325, 3.782, -8.801], [1.716, 6.296, -8.786], [3.32, 6.295, -8.789], [1.333, 2.52, -8.027], [1.333, 5.034, -8.024], [3.7, 7.555, -8.022], [1.332, 7.555, -8.02], [3.697, 2.521, -8.025], [3.706, 5.04, -8.024], [-0.003, 2.518, -7.21], [-0.0, 7.555, -7.205], [0.001, 5.035, -7.204], [2.515, 2.521, -7.034], [2.517, 7.554, -7.028], [2.522, 5.037, -7.034], [-0.002, 1.262, -6.279], [0.002, 3.774, -6.279], [0.003, 6.297, -6.278], [2.517, 1.263, -6.178], [2.518, 3.779, -6.177], [2.517, 6.293, -6.179], [3.789, 1.26, -5.335], [3.791, 3.781, -5.338], [1.245, 1.261, -5.339], [3.79, 6.295, -5.34], [1.247, 3.779, -5.336], [1.247, 6.295, -5.336], [3.789, 2.522, -4.45], [1.247, 2.52, -4.45], [3.787, -0.001, -4.449], [3.789, 5.039, -4.448], [1.247, 5.038, -4.45], [1.248, 7.555, -4.451], [2.518, 0.0, -3.561], [2.518, 2.518, -3.561], [2.518, 5.036, -3.561], [0.0, 0.0, -3.561], [0.0, 2.518, -3.561], [0.0, 5.036, -3.561], [2.518, 1.259, -2.67], [2.518, 3.777, -2.67], [2.518, 6.294, -2.67], [0.0, 1.259, -2.67], [0.0, 3.777, -2.67], [5.036, 6.294, -2.67], [3.777, 6.294, -1.78], [3.777, 1.259, -1.78], [3.777, 3.777, -1.78], [1.259, 6.294, -1.78], [1.259, 1.259, -1.78], [1.259, 3.777, -1.78], [3.777, 7.553, -0.89], [3.777, 2.518, -0.89], [3.777, 5.036, -0.89], [1.259, 7.553, -0.89], [1.259, 2.518, -0.89], [1.259, 5.036, -0.89], [0.0, 5.036, 0.0], [0.0, 0.0, 0.0], [0.0, 2.518, 0.0], [2.518, 5.036, 0.0], [2.518, 0.0, 0.0], [2.518, 2.518, 0.0], [0.0, 6.294, 0.89], [0.0, 1.259, 0.89], [0.0, 3.777, 0.89], [2.518, 6.294, 0.89], [2.518, 1.259, 0.89], [2.518, 3.777, 0.89], [1.259, 3.777, 1.78], [1.259, 6.294, 1.78], [1.259, 1.259, 1.78], [3.777, 3.777, 1.78], [3.777, 6.294, 1.78], [3.777, 1.259, 1.78], [1.259, 5.036, 2.67], [1.259, 7.553, 2.67], [1.259, 2.518, 2.67], [3.777, 5.036, 2.67], [3.777, 7.553, 2.67], [3.777, 2.518, 2.67], [2.518, 2.518, 3.561], [2.518, 5.036, 3.561], [2.518, 0.0, 3.561], [5.036, 2.518, 3.561], [5.036, 5.036, 3.561], [5.036, 0.0, 3.561], [2.514, 1.26, 4.443], [2.518, 6.294, 4.442], [2.518, 3.776, 4.444], [-0.002, 3.776, 4.451], [5.033, 6.297, 4.452], [5.036, 1.257, 4.453], [1.271, 6.292, 5.333], [1.272, 1.256, 5.337], [3.763, 3.775, 5.336], [3.762, 6.295, 5.337], [1.27, 3.775, 5.335], [3.761, 1.255, 5.336], [1.272, 2.514, 6.226], [1.269, 5.035, 6.223], [1.27, 7.551, 6.226], [3.757, 2.515, 6.222], [3.763, 7.553, 6.229], [3.759, 5.034, 6.221], [-0.004, 2.516, 7.06], [5.034, 7.553, 7.071], [5.032, 5.038, 7.059], [2.517, 2.515, 7.17], [2.513, 5.035, 7.165], [2.518, 7.551, 7.167], [5.031, 1.26, 7.927], [5.036, 3.777, 7.916], [5.031, 6.293, 7.926], [2.518, 1.255, 8.096], [2.519, 3.776, 8.09], [2.516, 6.295, 8.098], [3.842, 1.262, 8.918], [1.189, 3.78, 8.905], [1.19, 1.259, 8.911], [1.185, 6.295, 8.917], [3.842, 6.296, 8.916], [3.849, 3.774, 8.906], [0.802, 7.555, 9.675], [4.232, 0.002, 9.674], [0.809, 5.033, 9.686], [4.23, 2.522, 9.686], [0.8, 2.52, 9.677], [4.231, 5.035, 9.676], [1.268, 5.042, 10.996], [3.784, 5.052, 10.995], [1.251, 2.512, 11.006], [3.779, 2.503, 11.01], [1.253, 0.012, 11.022], [3.792, 0.002, 11.026], [5.038, 1.335, 12.975], [2.521, 6.182, 13.019], [2.518, 1.895, 14.269], [5.047, 5.075, 14.261], [1.25, 7.307, 15.282], [3.793, 7.306, 15.262], [2.526, 4.523, 15.758], [0.009, 2.546, 15.86], [2.526, 1.487, 16.929], [5.038, 5.544, 16.924], [1.271, 3.528, 18.285], [5.041, 0.674, 18.37], [2.523, 6.358, 18.322], [3.782, 3.522, 18.293], [5.043, 5.394, 19.659], [2.522, 1.65, 19.664], [3.783, 7.299, 20.999], [2.524, 4.484, 20.986], [5.042, 2.577, 20.992], [1.268, 7.296, 21.002], [2.525, 1.641, 22.376], [5.042, 5.409, 22.383]]}, "structure_relaxed_in_r2scan": {"lattice_angstrom": [[5.035, 0.0, 0.0], [0.0, 7.553, 0.0], [0.02, -2.739, 40.247]], "species": ["Y", "Y", "Rh", "Rh", "Rh", "Rh", "Rh", "Rh", "Y", "Y", "F", "F", "F", "F", "F", "F", "C", "C", "C", "C", "C", "C", "C", "C", "C", "C", "C", "C", "C", "C", "C", "C", "C", "C", "C", "C", "C", "C", "C", "C", "C", "C", "C", "C", "C", "C", "C", "C", "C", "C", "C", "C", "C", "C", "C", "C", "C", "C", "C", "C", "C", "C", "C", "C", "C", "C", "C", "C", "C", "C", "C", "C", "C", "C", "C", "C", "C", "C", "C", "C", "C", "C", "C", "C", "C", "C", "C", "C", "C", "C", "C", "C", "C", "C", "C", "C", "C", "C", "C", "C", "C", "C", "C", "C", "C", "C", "C", "C", "C", "C", "C", "C", "C", "C", "C", "C", "C", "C", "C", "C", "C", "C", "C", "C", "C", "C", "C", "C", "C", "C", "C", "C", "C", "C", "C", "C", "C", "C", "C", "C", "C", "C", "C", "C", "C", "C", "C", "C", "F", "F", "F", "F", "F", "F", "Y", "Y", "Rh", "Rh", "Rh", "Rh", "Y", "Y", "Rh", "Rh", "Rh", "Y", "Y", "Rh", "Rh", "Rh", "Rh", "Y", "Y", "Rh", "Rh", "Rh"], "cartesian_positions_angstrom": [[2.497, 1.581, -15.998], [-0.021, 3.504, -16.002], [1.237, 6.321, -15.957], [3.755, 6.322, -15.957], [5.014, 0.532, -14.477], [2.496, 4.553, -14.484], [1.238, 2.546, -13.478], [3.757, 2.547, -13.477], [2.498, 7.463, -13.282], [-0.022, 5.197, -13.305], [1.26, 6.312, -10.117], [3.766, 6.311, -10.112], [3.762, 1.258, -10.112], [1.251, 3.78, -10.102], [1.27, 1.258, -10.11], [3.778, 3.778, -10.104], [1.704, 3.781, -8.831], [3.328, 1.26, -8.833], [1.706, 1.259, -8.831], [3.327, 3.78, -8.833], [1.704, 6.296, -8.828], [3.318, 6.297, -8.826], [1.337, 2.52, -8.029], [1.333, 5.04, -8.025], [3.698, 7.554, -8.028], [1.336, 7.553, -8.027], [3.701, 2.52, -8.03], [3.697, 5.04, -8.028], [0.0, 2.514, -7.216], [-0.002, 7.562, -7.215], [-0.003, 5.036, -7.212], [2.519, 2.517, -7.044], [2.516, 7.558, -7.044], [2.516, 5.036, -7.044], [-0.001, 1.262, -6.283], [-0.001, 3.774, -6.292], [0.0, 6.299, -6.293], [2.518, 1.262, -6.181], [2.517, 3.777, -6.186], [2.517, 6.297, -6.191], [3.79, 1.26, -5.339], [3.791, 3.781, -5.346], [1.245, 1.26, -5.34], [3.794, 6.295, -5.346], [1.243, 3.779, -5.347], [1.241, 6.295, -5.345], [3.789, 2.523, -4.453], [1.247, 2.522, -4.453], [3.79, -0.002, -4.452], [3.79, 5.038, -4.452], [1.246, 5.036, -4.452], [1.246, 7.553, -4.452], [2.518, 0.0, -3.561], [2.518, 2.518, -3.561], [2.518, 5.036, -3.561], [0.0, 0.0, -3.561], [0.0, 2.518, -3.561], [0.0, 5.036, -3.561], [2.518, 1.259, -2.67], [2.518, 3.777, -2.67], [2.518, 6.294, -2.67], [0.0, 1.259, -2.67], [0.0, 3.777, -2.67], [5.036, 6.294, -2.67], [3.777, 6.294, -1.78], [3.777, 1.259, -1.78], [3.777, 3.777, -1.78], [1.259, 6.294, -1.78], [1.259, 1.259, -1.78], [1.259, 3.777, -1.78], [3.777, 7.553, -0.89], [3.777, 2.518, -0.89], [3.777, 5.036, -0.89], [1.259, 7.553, -0.89], [1.259, 2.518, -0.89], [1.259, 5.036, -0.89], [0.0, 5.036, 0.0], [0.0, 0.0, 0.0], [0.0, 2.518, 0.0], [2.518, 5.036, 0.0], [2.518, 0.0, 0.0], [2.518, 2.518, 0.0], [0.0, 6.294, 0.89], [0.0, 1.259, 0.89], [0.0, 3.777, 0.89], [2.518, 6.294, 0.89], [2.518, 1.259, 0.89], [2.518, 3.777, 0.89], [1.259, 3.777, 1.78], [1.259, 6.294, 1.78], [1.259, 1.259, 1.78], [3.777, 3.777, 1.78], [3.777, 6.294, 1.78], [3.777, 1.259, 1.78], [1.259, 5.036, 2.67], [1.259, 7.553, 2.67], [1.259, 2.518, 2.67], [3.777, 5.036, 2.67], [3.777, 7.553, 2.67], [3.777, 2.518, 2.67], [2.518, 2.518, 3.561], [2.518, 5.036, 3.561], [2.518, 0.0, 3.561], [5.036, 2.518, 3.561], [5.036, 5.036, 3.561], [5.036, 0.0, 3.561], [2.517, 1.259, 4.449], [2.519, 6.295, 4.45], [2.517, 3.776, 4.445], [-0.001, 3.777, 4.456], [5.036, 6.294, 4.457], [5.035, 1.26, 4.457], [1.273, 6.289, 5.346], [1.272, 1.255, 5.345], [3.758, 3.773, 5.342], [3.764, 6.289, 5.348], [1.276, 3.774, 5.341], [3.762, 1.254, 5.345], [1.275, 2.52, 6.231], [1.276, 5.028, 6.232], [1.275, 7.549, 6.237], [3.759, 2.517, 6.23], [3.76, 7.55, 6.239], [3.762, 5.026, 6.234], [-0.002, 2.527, 7.064], [5.036, 7.553, 7.079], [5.037, 5.023, 7.065], [2.518, 2.515, 7.185], [2.517, 5.031, 7.186], [2.516, 7.55, 7.191], [5.035, 1.284, 7.913], [5.036, 3.776, 7.937], [5.04, 6.267, 7.912], [2.519, 1.254, 8.121], [2.517, 3.771, 8.117], [2.522, 6.294, 8.123], [3.867, 1.251, 8.923], [1.181, 3.772, 8.936], [1.17, 1.25, 8.92], [1.171, 6.292, 8.924], [3.872, 6.29, 8.925], [3.854, 3.77, 8.934], [0.717, 7.55, 9.64], [4.324, -0.004, 9.638], [0.806, 5.039, 9.722], [4.23, 2.504, 9.717], [0.802, 2.502, 9.714], [4.23, 5.035, 9.724], [1.263, 5.058, 11.016], [3.766, 5.053, 11.018], [1.242, 2.474, 11.026], [3.79, 2.467, 11.03], [1.263, 0.011, 12.423], [3.804, -0.007, 12.43], [5.043, 1.496, 13.275], [2.521, 6.219, 13.488], [2.521, 2.051, 14.947], [5.034, 5.093, 14.964], [1.254, 7.365, 15.963], [3.782, 7.366, 15.97], [2.517, 4.56, 16.32], [-0.0, 2.576, 16.368], [2.516, 1.542, 17.6], [5.036, 5.609, 17.598], [1.259, 3.58, 18.888], [5.035, 0.744, 18.958], [2.517, 6.401, 18.925], [3.775, 3.58, 18.887], [5.035, 5.43, 20.303], [2.517, 1.729, 20.301], [3.776, 7.358, 21.581], [2.517, 4.542, 21.603], [5.035, 2.628, 21.608], [1.258, 7.358, 21.581], [2.517, 1.679, 22.994], [5.035, 5.487, 22.999]]}}, {"contact_face": "(100)", "contact_strains_percent": [-5.0, -5.0], "area_angstrom2": 25.4, "formula": "C80F8Rh12Y7", "electron_barrier_eV": 0.29, "hole_barrier_eV": 5.0, "interface_energy_J_per_m2": -2.49, "k_mesh": [6, 6, 1], "largest_force_eV_per_angstrom": 0.3, "relaxation_settled": true, "thickest_mixed_layer_angstrom": 0.0, "contact_atoms": 19, "contact_atoms_over_3.6_angstrom_from_the_semiconductors": 19, "structure_from_the_learned_potential": {"lattice_angstrom": [[5.035, 0.0, 0.0], [0.0, 5.035, 0.0], [0.019, 1.267, 35.426]], "species": ["Rh", "Rh", "Y", "Rh", "Rh", "Y", "F", "F", "F", "F", "C", "C", "C", "C", "C", "C", "C", "C", "C", "C", "C", "C", "C", "C", "C", "C", "C", "C", "C", "C", "C", "C", "C", "C", "C", "C", "C", "C", "C", "C", "C", "C", "C", "C", "C", "C", "C", "C", "C", "C", "C", "C", "C", "C", "C", "C", "C", "C", "C", "C", "C", "C", "C", "C", "C", "C", "C", "C", "C", "C", "C", "C", "C", "C", "C", "C", "C", "C", "C", "C", "C", "C", "C", "C", "C", "C", "C", "C", "C", "C", "F", "F", "F", "F", "Y", "Rh", "Rh", "Y", "Rh", "Rh", "Y", "Rh", "Rh", "Y", "Rh", "Rh", "Y"], "cartesian_positions_angstrom": [[3.749, 3.778, -14.26], [1.231, 3.781, -14.235], [5.016, 1.263, -13.409], [2.502, 2.488, -12.343], [2.507, 0.027, -12.343], [-0.006, 3.783, -11.142], [1.255, 2.526, -9.23], [3.777, 5.023, -9.228], [1.259, 5.027, -9.23], [3.796, 2.518, -9.229], [1.262, 2.98, -7.908], [3.776, 4.585, -7.902], [1.255, 4.58, -7.908], [3.781, 2.978, -7.911], [2.514, 4.964, -7.137], [2.524, 2.587, -7.138], [5.035, 4.971, -7.127], [0.003, 2.598, -7.129], [2.511, 1.255, -6.316], [-0.003, 1.268, -6.315], [2.52, 3.777, -6.15], [5.04, 3.783, -6.144], [1.253, 1.257, -5.386], [3.771, 1.26, -5.389], [3.779, 3.78, -5.294], [1.262, 3.778, -5.295], [3.776, 2.509, -4.451], [1.257, 2.508, -4.448], [3.776, 0.013, -4.449], [1.262, 0.009, -4.447], [2.518, 2.518, -3.561], [2.518, 0.0, -3.561], [0.0, 2.518, -3.561], [0.0, 0.0, -3.561], [2.518, 3.777, -2.67], [2.518, 1.259, -2.67], [0.0, 3.777, -2.67], [0.0, 1.259, -2.67], [3.777, 1.259, -1.78], [3.777, 3.777, -1.78], [1.259, 1.259, -1.78], [1.259, 3.777, -1.78], [3.777, 2.518, -0.89], [3.777, 5.036, -0.89], [1.259, 2.518, -0.89], [1.259, 5.036, -0.89], [0.0, 0.0, 0.0], [0.0, 2.518, 0.0], [2.518, 0.0, 0.0], [2.518, 2.518, 0.0], [0.0, 1.259, 0.89], [0.0, 3.777, 0.89], [2.518, 1.259, 0.89], [2.518, 3.777, 0.89], [1.259, 3.777, 1.78], [1.259, 1.259, 1.78], [3.777, 3.777, 1.78], [3.777, 1.259, 1.78], [1.259, 0.0, 2.67], [1.259, 2.518, 2.67], [3.777, 0.0, 2.67], [3.777, 2.518, 2.67], [2.518, 2.518, 3.561], [2.518, 0.0, 3.561], [5.036, 2.518, 3.561], [5.036, 0.0, 3.561], [2.516, 1.246, 4.446], [2.512, 3.79, 4.449], [-0.003, 3.79, 4.448], [-0.004, 1.246, 4.448], [3.773, 1.244, 5.333], [1.257, 1.245, 5.333], [3.773, 3.791, 5.334], [1.254, 3.79, 5.336], [1.254, 2.518, 6.174], [3.773, 2.515, 6.171], [3.772, 5.037, 6.276], [1.254, 5.036, 6.275], [2.517, 2.514, 7.024], [-0.006, 2.516, 7.027], [-0.003, -0.006, 7.201], [2.513, 0.001, 7.201], [-0.002, 1.328, 8.018], [0.0, 3.699, 8.016], [2.514, 3.7, 8.012], [2.517, 1.334, 8.02], [3.774, 3.317, 8.784], [1.255, 1.717, 8.79], [3.778, 1.715, 8.79], [1.259, 3.32, 8.784], [3.761, 3.771, 10.113], [1.255, 1.262, 10.117], [3.783, 1.27, 10.115], [1.265, 3.762, 10.115], [2.522, 2.52, 12.011], [1.236, 5.048, 13.212], [3.812, 5.047, 13.212], [0.006, 2.52, 14.28], [2.522, 3.765, 15.098], [2.525, 1.248, 15.135], [5.038, 5.038, 16.188], [1.264, 2.524, 17.144], [3.778, 2.528, 17.149], [2.52, 5.043, 18.146], [5.038, 1.263, 19.146], [5.041, 3.785, 19.152], [2.516, 2.528, 20.11]]}, "structure_relaxed_in_r2scan": {"lattice_angstrom": [[5.035, 0.0, 0.0], [0.0, 5.035, 0.0], [0.022, 1.278, 36.205]], "species": ["Rh", "Rh", "Y", "Rh", "Rh", "Y", "F", "F", "F", "F", "C", "C", "C", "C", "C", "C", "C", "C", "C", "C", "C", "C", "C", "C", "C", "C", "C", "C", "C", "C", "C", "C", "C", "C", "C", "C", "C", "C", "C", "C", "C", "C", "C", "C", "C", "C", "C", "C", "C", "C", "C", "C", "C", "C", "C", "C", "C", "C", "C", "C", "C", "C", "C", "C", "C", "C", "C", "C", "C", "C", "C", "C", "C", "C", "C", "C", "C", "C", "C", "C", "C", "C", "C", "C", "C", "C", "C", "C", "C", "C", "F", "F", "F", "F", "Y", "Rh", "Rh", "Y", "Rh", "Rh", "Y", "Rh", "Rh", "Y", "Rh", "Rh", "Y"], "cartesian_positions_angstrom": [[3.756, 3.779, -14.704], [1.242, 3.78, -14.703], [5.017, 1.261, -13.85], [2.497, 2.489, -12.783], [2.499, 0.032, -12.782], [-0.021, 3.779, -11.752], [1.267, 2.527, -9.221], [3.788, 5.031, -9.22], [1.248, 5.032, -9.217], [3.769, 2.528, -9.222], [1.259, 2.973, -7.934], [3.783, 4.591, -7.93], [1.255, 4.587, -7.929], [3.776, 2.977, -7.933], [2.519, 4.956, -7.138], [2.517, 2.597, -7.136], [5.037, 4.963, -7.125], [0.0, 2.604, -7.137], [2.515, 1.258, -6.323], [-0.002, 1.27, -6.317], [2.52, 3.778, -6.148], [5.036, 3.779, -6.144], [1.259, 1.257, -5.39], [3.772, 1.26, -5.392], [3.777, 3.778, -5.289], [1.261, 3.776, -5.29], [3.776, 2.509, -4.45], [1.258, 2.506, -4.451], [3.776, 0.012, -4.451], [1.26, 0.009, -4.45], [2.518, 2.518, -3.561], [2.518, 0.0, -3.561], [0.0, 2.518, -3.561], [0.0, 0.0, -3.561], [2.518, 3.777, -2.67], [2.518, 1.259, -2.67], [0.0, 3.777, -2.67], [0.0, 1.259, -2.67], [3.777, 1.259, -1.78], [3.777, 3.777, -1.78], [1.259, 1.259, -1.78], [1.259, 3.777, -1.78], [3.777, 2.518, -0.89], [3.777, 5.036, -0.89], [1.259, 2.518, -0.89], [1.259, 5.036, -0.89], [0.0, 0.0, 0.0], [0.0, 2.518, 0.0], [2.518, 0.0, 0.0], [2.518, 2.518, 0.0], [0.0, 1.259, 0.89], [0.0, 3.777, 0.89], [2.518, 1.259, 0.89], [2.518, 3.777, 0.89], [1.259, 3.777, 1.78], [1.259, 1.259, 1.78], [3.777, 3.777, 1.78], [3.777, 1.259, 1.78], [1.259, 0.0, 2.67], [1.259, 2.518, 2.67], [3.777, 0.0, 2.67], [3.777, 2.518, 2.67], [2.518, 2.518, 3.561], [2.518, 0.0, 3.561], [5.036, 2.518, 3.561], [5.036, 0.0, 3.561], [2.519, 1.246, 4.452], [2.517, 3.79, 4.453], [-0.006, 3.79, 4.453], [-0.005, 1.246, 4.454], [3.774, 1.24, 5.346], [1.258, 1.245, 5.337], [3.774, 3.792, 5.346], [1.256, 3.786, 5.339], [1.256, 2.515, 6.179], [3.775, 2.516, 6.18], [3.775, 5.034, 6.293], [1.255, 5.034, 6.28], [2.515, 2.51, 7.034], [-0.002, 2.516, 7.036], [0.003, -0.004, 7.216], [2.51, -0.003, 7.212], [-0.001, 1.336, 8.025], [-0.001, 3.694, 8.026], [2.519, 3.691, 8.019], [2.519, 1.334, 8.025], [3.775, 3.319, 8.82], [1.26, 1.709, 8.821], [3.776, 1.71, 8.822], [1.261, 3.319, 8.818], [3.76, 3.771, 10.113], [1.277, 1.262, 10.115], [3.758, 1.26, 10.114], [1.273, 3.762, 10.113], [2.518, 2.536, 12.497], [1.228, 5.057, 13.528], [3.808, 5.056, 13.526], [0.001, 2.54, 14.595], [2.519, 3.8, 15.444], [2.52, 1.278, 15.445], [5.037, 5.057, 16.503], [1.257, 2.539, 17.465], [3.782, 2.539, 17.466], [2.52, 5.057, 18.469], [5.038, 1.283, 19.476], [5.038, 3.794, 19.478], [2.52, 2.539, 20.438]]}}], "notes_on_the_results": {"notes": ["in cell 1 some or most of the terminating atoms have left the carbon, so the face is no longer as it's named", "at electron barriers under 0.36 eV the Fermi level is inside r²SCAN's own conduction band, whose electrons may hold the barrier up", "the search could add or remove atoms at the chemical potentials given, as if from a reservoir, and the interface energy includes what that gained; had the two crystals been their only source, with pure elements left over, the same cells would give −2.47 J/m², or less if those elements reacted in turn"]}, "run_times": ["structure search with the learned potential PET-MAD, 2 runs (107 to 176 atoms): 971 to 1,251 s each on 16 vCPUs (AMD EPYC).", "r²SCAN relaxation in our DFT code, 2 runs (107 to 176 atoms): 423 to 655 s each on 16 vCPUs (Intel Xeon).", "r²SCAN single point in our DFT code, 2 runs (107 to 176 atoms): 566 to 634 s each on 16 vCPUs (Intel Xeon)."]}